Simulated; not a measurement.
{"formula": "BaLaCuTe3", "space_group": "P2_1/m", "property": "lattice thermal conductivity", "of": {"temperature_K": 600}, "method": {"name": "the phonons' Boltzmann equation with three-phonon, four-phonon and isotope scattering, and wave-like tunnelling between branches, on forces from r²SCAN+rVV10", "program": "The DFT code, phono3py 4.13 and FourPhonon 1.3, with our own scripts for the force constants", "known_error": "In our tests near 300 K, some in PBEsol, crystals that were too anharmonic for this method or had imaginary modes came out at 0.3 to 4 times the measured value."}, "notes": ["The crystal is taken as perfectly ordered, and any mixing of its elements on one kind of site, as in a solid solution, would usually lower the conductivity, and greatly if their masses differ widely.", "An element's sites are numbered in the order in which the structure lists them.", "Wavevectors q are in the reciprocal axes of the conventional cell.", "The values leave out spin–orbit coupling.", "The remaining notes are on the crystal's structure and ground state.", "r²SCAN+rVV10 puts Cu's and Ag's filled d levels too high, so such a compound's gap is typically 0.6 to 1.1 eV too narrow, and can close."], "caution": "Some of these results are doubtful; see the notes after them.", "structure": {"cell": {"a": 9.618, "b": 4.508, "c": 9.846, "beta": 102.8}, "sites": [["Ba", "2e", 0.1793, 0.25, 0.2421], ["La", "2e", 0.6716, 0.25, 0.1656], ["Cu", "2e", 0.0811, 0.25, 0.5901], ["Te", "2e", 0.1022, 0.25, 0.864], ["Te", "2e", 0.5647, 0.25, 0.8255], ["Te", "2e", 0.8009, 0.25, 0.4869]], "relaxed_in": "r²SCAN+rVV10", "starting_structure": "a calculated one from the Alexandria database"}, "values": {"conductivity_W_per_m_K": null}, "ground_state": {"method": "r²SCAN+rVV10", "program": "dft", "energy_above_hull_meV_per_atom": 32, "magnetic_order": "none"}, "notes_on_the_results": {"notes": ["The conductivity isn't settled, since in displacements as large as thermal motion's at 600 K the cubic forces are 31.7% of the harmonic ones, and we trust force constants of the lattice at rest only up to 30%. The fitted force constants give no imaginary phonon.", "Its phonons' widths are on average 45.7% of their frequencies, counting none as over 100%, where we trust this perturbation theory only up to 8%. Without four-phonon scattering, whose calculated rates are unsure once they are so high, the mean width would be 24.5%. The solution itself came to 0.24 W/(m K), as a mean over directions. That and the figures below may be far off, and count as no values. In our tests, crystals that were too anharmonic mostly came out at 0.4 to 0.9 times their measured conductivities, but CuI at 4 times. The force constants were fitted to the forces in 118 randomly displaced supercells, with Born charges found by perturbation theory with r²SCAN.", "By direction, the solution came to 0.23 W/(m K) along a, 0.27 along b and 0.21 along c, and its principal values are 0.21, 0.24 and 0.27. The lowest lies 24° from c.", "The heat capacity is 1.19 MJ/(m³ K). In displacements as large as classical thermal motion's, the cubic forces are 32% of the harmonic ones. The strongest bonds set that figure, which says little of a loosely held atom. Over all the modes, most of which carry little heat, the phonons' widths are on average 45.7% of their frequencies, and would be 24.5% without four-phonon scattering. Four-phonon collisions make 47% of the scattering of those that carry the heat.", "Half of the heat is carried by phonons below 54 cm⁻¹, and nine tenths below 108, in a spectrum that reaches 169. Half is carried by free paths of over 0.62 nm, in modes that hold 4.6% of the heat capacity. Half is carried by phonons that are faster than 1.2 km/s, and half by those that live longer than 0.57 ps. These medians follow whichever modes still carry the heat, so more scattering can raise them.", "By frequency, in steps of 20 cm⁻¹ from zero, the shares of the heat are 17, 16, 25, 19, 11, 5, 2 and 4%, with 1% above 160. By branch, counted from the lowest at each wavevector, the first 6 carry 1, 11, 6, 16, 8 and 5%, and the other 30 together 54%.", "These are the 8 modes with the largest shares of the heat on this mesh of 735 wavevectors, each with its number of equivalent wavevectors, its frequency, speed and lifetime, and their joint share: branch 4 at q = (0, 0, 1/7), ×2, 16 cm⁻¹, 3.2 km/s, 14 ps, 10.4%; branch 2 at q = (1/7, 2/15, 0), ×4, 18 cm⁻¹, 1.6 km/s, 7.1 ps, 2.0%; branch 5 at q = (0, 0, 2/7), ×2, 31 cm⁻¹, 2.7 km/s, 2.3 ps, 0.9%; branch 2 at q = (1/7, 0, 2/7), ×2, 18 cm⁻¹, 1.6 km/s, 6.2 ps, 0.7%; branch 5 at q = (0, 1/15, 2/7), ×4, 33 cm⁻¹, 2.5 km/s, 1.0 ps, 0.7%; branch 9 at q = (0, 1/5, 2/7), ×4, 57 cm⁻¹, 2.1 km/s, 1.2 ps, 0.5%; branch 2 at q = (1/7, 2/15, 1/7), ×4, 24 cm⁻¹, 1.8 km/s, 1.6 ps, 0.5%; branch 4 at q = (0, 1/15, 1/7), ×4, 22 cm⁻¹, 3.1 km/s, 0.35 ps, 0.4%. The modes nearest Γ also stand for the longer waves that the mesh misses, so their shares, and those of the lowest frequencies, depend on the mesh. The four-phonon rates are sampled at random, so the lifetime and share of a mode that is scattered mostly that way can be far off.", "It would be 75% higher without four-phonon scattering, the same with one isotope of each element, and the same by relaxation times, which treat every collision as resisting the flow. Tunnelling between modes gives 74% of it, or 0.18 W/(m K), which is left out of the shares of the heat above. In grains of 100 nm, whose walls scatter every phonon, it is 0.24 W/(m K), or 100% as much. That includes 0.18 W/(m K) of tunnelling, which was calculated again with the walls' scattering added to the modes' widths. Of the heat in those grains, tunnelling aside, half is carried below 56 cm⁻¹ and nine tenths below 109, and the lowest three branches carry 18%. With tunnelling, the conductivity within such a grain is 0.23 W/(m K) along a, 0.27 along b and 0.20 along c. Tunnelling isn't calculated again for the mean values without four-phonon scattering and with one isotope of each element, but is held at 0.18 W/(m K).", "By the fitted force constants, the lowest optical mode at Γ is 13 cm⁻¹, moving the atoms mostly along b, with 51% of its kinetic energy on Cu and 40% on Te (38% on Te3); and the lowest mode of the waves that double the cell, at q = (1/2, 0, 0), is 12 cm⁻¹, moving the atoms mostly along b, with 51% of its kinetic energy on Cu and 41% on Te (39% on Te3). Under 40 cm⁻¹ the fit can be off by tens of cm⁻¹, and can hide a weak instability. A mode can be low because its atoms are heavy, so these shares needn't show which atom is held most loosely.", "At 600 K its phonons are strongly damped. Heat then also shifts their frequencies, which is left out, and can change the value by a third or more.", "A separate calculation of its harmonic spectrum, by frozen waves, found no imaginary mode at its own wavevectors.", "The remaining notes are on the crystal's structure and ground state.", "The crystal lies 32 meV per atom above another structure of this formula, a measured one (COD 1522269) in space group Pnma."]}, "run_times": {"this_property": ["Drawing of randomly displaced supercells: 1 s on 4 vCPUs (AMD EPYC).", "r²SCAN+rVV10 single point, 122 runs: from 14 s (48 atoms, 4 k-points) to 90 s (60 atoms, 8 k-points) on 16 vCPUs, summing to 66 min.", "r²SCAN DFPT permittivity and Born charges with their ground state (12 atoms, 90 k-points, further k-points of its own for the field's response): 4.3 min on 16 vCPUs (Intel Xeon).", "phono3py and FourPhonon, phonon Boltzmann transport with three-phonon scattering and randomly sampled four-phonon processes, after a fit of force constants to given forces (12 atoms, 735 three-phonon q-points): 4.5 min on 16 vCPUs (AMD EPYC).", "Together these used 20 vCPU-hours."]}}